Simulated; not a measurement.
{"formula": "Y2Ni2Al", "space_group": "C2/c", "property": "plasma frequency and Fermi velocity", "method": {"name": "r²SCAN", "program": "The DFT code and BoltzTraP2 26.3.1", "known_error": "In our tests on 28 metals, its plasma frequencies missed the measured ones by 13% in the median and were mostly too high, most of all in the magnets Fe and FeSn, at 1.7 and 2.6 times the measured."}, "notes": ["BoltzTraP2 interpolated the bands from 2257 irreducible k-points. The sums over the Fermi surface are at 300 K, without spin–orbit coupling. The plasma frequency is Drude's, unscreened. All electrons are taken to have one mean free path λ, which isn't calculated. Correlations that make electrons heavier are left out."], "values": {"plasma_frequency_eV": 2.91, "rms_fermi_velocity_1e5_m_per_s": 2.78, "resistivity_times_mean_free_path_1e-16_ohm_m2": 17.7, "lowest_plasma_frequency_eV": 2.5, "highest_plasma_frequency_eV": 3.28, "resistivity_times_mean_free_path_along_best_axis_1e-16_ohm_m2": 14.9, "resistivity_times_mean_free_path_along_worst_axis_1e-16_ohm_m2": 21.0}, "structure": {"cell": {"a": 9.321, "b": 5.385, "c": 7.684, "beta": 103.99}, "sites": [["Y", "8f", 0.1484, 0.1488, 0.148], ["Ni", "8f", 0.1351, 0.361, 0.5014], ["Al", "4e", 0, 0.6388, 0.25]], "relaxed_in": "r²SCAN", "starting_structure": "a calculated one from the Alexandria database"}, "ground_state": {"method": "r²SCAN", "program": "dft", "energy_above_hull_meV_per_atom": 0, "magnetic_order": "none"}, "notes_on_the_results": {"notes": ["The plasma frequency is 3.28 eV at 5° from c, 2.88 along b and 2.50 at 5° from the normal to the bc plane, with a root mean square of 2.91. On their own k-mesh, these sums have 0.78 states per eV and atom at the Fermi level.", "The resistivity times λ is 14.9 × 10⁻¹⁶ Ω m² at 3° from c, 18.2 along b and 21.0 at 3° from the normal to the bc plane, with a harmonic mean of 17.7."]}, "run_times": {"this_property": ["r²SCAN single point with band energies, 8 runs (10 atoms, 240 k-points): from 13 s (bands at 115 k-points) to 37 s (bands at 1,128 k-points) on 16 vCPUs (AMD EPYC), summing to 3.2 min.", "BoltzTraP2, band interpolation and Boltzmann transport, 4 runs (10 atoms, 7 bands): from 3 s (115 irreducible k-points) to 35 s (2,257 irreducible k-points) on 4 vCPUs (AMD EPYC), summing to 48 s.", "Together these used 54 vCPU-minutes."]}}